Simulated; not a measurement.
{"formula": "LaUO4", "space_group": "R-3m", "property": "altermagnetism and spin splitting", "method": {"name": "r²SCAN+U (U = 1 eV on uranium)", "program": "dft", "known_error": "Its classing of a given order agreed with a second analysis for all 137 antiferromagnets in our tests, so it is as sure as the calculated order and structure."}, "notes": ["The values leave out spin–orbit coupling.", "The remaining notes are on the crystal's structure and ground state.", "The moments on uranium are the spins alone, without the orbital moment, which opposes the spin and is usually as large or larger. The real moments on uranium, and their order, may be quite different, or they may vanish.", "An order of f orbitals can distort a crystal far more here than it really does.", "In our tests on UO₂, CeO₂ and CeF₃, the gap in r²SCAN+U was about 1 to 3 eV too narrow (against the measured gaps in Chen and Kaltsoyannis, J. Phys. Chem. C 126, 11426, 2022; Lukens et al., Chemical Science, 2023; and Itoh et al., Journal of Luminescence, 2009).", "With spin–orbit coupling a gap in r²SCAN+U is usually too narrow, so it needn't be nearer the real one than the gap without.", "r²SCAN+U can choose the wrong magnetic order, or give one to a crystal that really has none."], "caution": "The crystal's structure or ground state is in some doubt; see the notes after the results.", "values": {"is_altermagnet": false, "largest_spin_moment_within_a_sphere_μB": 0.87}, "structure": {"cell": {"a": 3.953, "c": 18.675}, "sites": [["La", "3a", 0, 0, 0], ["U", "3b", 0, 0, 0.5], ["O", "6c", 0, 0, 0.1351], ["O", "6c", 0, 0, 0.3859]], "relaxed_in": "r²SCAN+U (U = 1 eV on uranium)", "starting_structure": "a calculated one from the Materials Project"}, "ground_state": {"method": "r²SCAN+U", "program": "dft", "energy_above_hull_meV_per_atom": 0, "magnetic_order": "antiferromagnetic"}, "notes_on_the_results": {"notes": ["In the calculated order, spins are opposed in 2/3 of the U–U pairs at 3.95 Å. The real crystal's pattern can be another.", "It isn't an altermagnet, since a translation takes one spin's atoms to the other's, which makes the two spins' bands the same at every k-point. None of the orders that were searched is one.", "The remaining notes are on the crystal's structure and ground state.", "Learned potentials relaxed some other structures of this formula and put them higher, and DFT didn't calculate them, so one may still be lower.", "An order of the f orbitals strains the crystal by up to 2.4% and shifts atoms by up to 0.03 Å, which is averaged out in the structure that is given."]}}